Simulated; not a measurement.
{"material": "amorphous Sb₁₇Ge₈Si₈Se₆₇", "family": "chalcogenide glasses", "design": {"Ge": 8, "As": 0, "Sb": 17, "Si": 8, "Ga": 0, "chalcogens": {"Se": 100}}, "nominal_atomic_percent": {"Sb": 17, "Ge": 8, "Si": 8, "Se": 67.0}, "method": "Two learned potentials were used, both NEPs fitted to r²SCAN-D3. The second is the first, fitted further with 1,739 structures of Sb with S, Se or Te. The first cooled 16 melts of about 400 atoms from 1400 K at 0.5 K/ps in LAMMPS. The second cooled 16 melts of about 400 atoms from 1400 K at 0.5 K/ps in LAMMPS. The melts were cooled under 0.1 GPa, which was then released. The density and the number density are the first potential's, at 300 K, over the 16 of its glasses that stayed amorphous. The neighbours are the second's, at 300 K, over the 16 of its own that stayed amorphous, and its density is given apart, as that hasn't been compared with measurements. The mean coordination counts an atom's neighbours, which lie within 1.18 times the sum of the covalent radii. The neighbours are counted in the same way. The rest are means over small cells of about 82 atoms, which the second potential quenched faster, at its own density. r²SCAN-D3 in the DFT code relaxed the atoms without spin, with the volume held, and HSE06 was run on the result. A gap lies between a cell's highest filled and lowest empty levels at Γ. The gap without tail states leaves about four orbitals per hundred atoms out of each band. The formation energy is from the elements' crystals, with no correction. The quench is many orders of magnitude faster than any real melt's, and the glass has no hydrogen or pores, so a deposited film may be denser or lighter. This composition may crystallise or unmix when it is really melted. The potentials' structures are approximate, which can leave the gaps a little too narrow, and the second's haven't been compared with measurements.", "check_against_measurements": {"summary": "This method's density was compared with 44 bulk chalcogenide glasses. It was 5% low on average and 12% low at worst, and a change between any two was off by 4.4% (root mean square). Between like glasses of one series it did no better than keeping the volume of an atom constant. The error follows the composition, for a reason that is unchecked. Ge–As–Se glasses with at most 25% Ge and at least 60% Se were 6 to 10% too light and GeS₂ 12%, while selenides with 33 to 40% Ge were within 2%, glasses with Ga within about 3%, and tellurides 0 to 5% too light. The number density is the same quantity over the known mean mass, so it has the same errors. No deposited film was compared, and nor was any gap, formation energy or coordination number.", "properties": {"density": {"bar": "met", "least_change_taken_as_resolved": "13%"}, "number density": {"bar": "met", "least_change_taken_as_resolved": "13%"}}}, "density_g_per_cm3": {"mean": 4.334, "standard_error": 0.009}, "atoms_per_nm3": {"mean": 31.961, "standard_error": 0.067}, "mean_coordination": {"mean": 2.519, "standard_error": 0.003}, "formation_energy_ev_per_atom": {"mean": -0.22, "standard_error": 0.008}, "r2scan_gap_ev": null, "r2scan_gap_without_tail_states_ev": {"mean": 1.791, "standard_error": 0.031}, "hse06_gap_ev": null, "hse06_gap_without_tail_states_ev": {"mean": 2.296, "standard_error": 0.034}, "each_glass_density_g_per_cm3": [4.339, 4.313, 4.35, 4.414, 4.365, 4.336, 4.327, 4.304, 4.308, 4.296, 4.406, 4.299, 4.328, 4.339, 4.338, 4.286], "neighbours": {"Ge": {"Ge": {"number": 0.004, "distance_angstrom": 2.433}, "Sb": {"number": 0.01, "distance_angstrom": 2.731}, "Se": {"number": 3.982, "distance_angstrom": 2.39}}, "Sb": {"Ge": {"number": 0.005, "distance_angstrom": 2.731}, "Se": {"number": 3.08, "distance_angstrom": 2.644}}, "Si": {"Se": {"number": 4.0, "distance_angstrom": 2.289}}, "Se": {"Ge": {"number": 0.476, "distance_angstrom": 2.39}, "Sb": {"number": 0.781, "distance_angstrom": 2.644}, "Si": {"number": 0.478, "distance_angstrom": 2.289}, "Se": {"number": 0.288, "distance_angstrom": 2.364}}}, "small_cells": {"asked": 6, "relaxed": 6, "with_hse06": 6, "whose_relaxation_ended_early": 0, "with_crystalline_order": 0}, "second_potentials_density_g_per_cm3": {"mean": 4.278, "standard_error": 0.013}, "notes_on_the_results": {"why_null": "Values of r2scan_gap_ev and hse06_gap_ev that aren't known to be sound are left out."}, "run_times": ["the first learned potential's quench at 0.5 K/ps in LAMMPS, 4 melts to a run, 4 runs (400 atoms): 5,563 to 7,026 s each on 4 vCPUs (AMD EPYC, Intel Xeon).", "the second learned potential's quench at 0.5 K/ps in LAMMPS, 16 melts to a run: 5,112 s on 16 vCPUs (Intel Xeon).", "the second learned potential's quench of small cells in LAMMPS, 6 cells to a run: 115 s on 8 vCPUs (AMD EPYC).", "r²SCAN-D3 relaxation of the atoms in the DFT code, 6 cells to a run: 413 s on 16 vCPUs (Intel Xeon).", "HSE06 single point, 6 cells to a run: 229 s on 16 vCPUs (Intel Xeon).", "r²SCAN-D3 single point, 6 cells to a run: 150 s on 16 vCPUs (Intel Xeon)."]}